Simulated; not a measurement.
{"formula": "Sc2NiOs3", "space_group": "R-3m", "property": "optical response and colour of a metal", "method": {"name": "r²SCAN", "program": "dft", "known_error": "In our tests on 21 metals, its reflectance near 633 nm missed the measured one by 4 percentage points in the median, but by 19 to 28 in copper, TiN and AuAl₂, and in an earlier test by 38 in VN."}, "notes": ["The spectrum is that of independent particles, without local fields or spin–orbit coupling. The free electrons' damping isn't calculated, but taken as 0.1 eV. The transitions between bands are smeared by 0.1 eV, and their lifetimes, which would smooth peaks and dips, are left out.", "A reflectance is a flat surface's at normal incidence, and the colour is that of its mirror reflection in daylight. They and ε are means over polarisations. The film is free-standing and has that mean ε, and the sunlight is AM1.5G. The sphere is far smaller than the wavelength, and a value for a range is a mean over photon energy.", "The lowest plasmon is taken as the first energy at which ε₁ rises through zero with an ε₂ under 2, or under 5 if that zero is sharp. The strongest peak of energy loss can lie far higher. Over 8 eV ε₁ often grazes zero, so the plasmon can be many eV wide, and another zero could have counted. Its energy hasn't been tested against measurement."], "values": {"unscreened_plasma_energy_of_free_electrons_eV": 3.96, "least_unscreened_plasma_energy_over_polarisations_eV": 2.2, "polarisation_of_plasmon_and_onset": "across c", "lowest_plasmon_eV": 16.73, "interband_onset_eV": null, "reflectance_percent": {"450 nm": 62, "550 nm": 65, "633 nm": 64, "650 nm": 65}, "permittivity_at_633_nm": {"ε1": -2.8, "ε2": 37}, "interband_ε2": {"0.5 eV": 62, "0.75 eV": 55, "1 eV": 49, "1.25 eV": 46, "1.5 eV": 48, "2 eV": 36, "3 eV": 19, "5 eV": 8.7}, "plasmonic_quality_−ε1/ε2_at_633_nm": 0.08, "colour_CIELAB": {"L*": 84, "a*": -1, "b*": 2, "C*": 2}, "sunlight_absorbed_by_an_opaque_piece_percent": 35, "daylight_through_a_10_nm_film_percent": 12, "width_of_hyperbolic_range_eV": 0.0, "absorption_of_a_small_sphere_in_water_um2_per_um3": {"400 to 700 nm": 10, "700 to 1350 nm": 2.9}, "mean_interband_ε2_from_800_to_2500_nm": 52}, "structure": {"cell": {"a": 5.115, "c": 12.531}, "sites": [["Sc", "6c", 0, 0, 0.377], ["Ni", "3a", 0, 0, 0], ["Os", "9d", 0.5, 0, 0.5]], "relaxed_in": "r²SCAN", "starting_structure": "a calculated one from the Alexandria database"}, "ground_state": {"method": "r²SCAN", "program": "dft", "energy_above_hull_meV_per_atom": 0, "magnetic_order": "none"}, "notes_on_the_results": {"notes": ["The free electrons' plasma energy is 3.96 eV (4.6 across c and 2.2 along c). The plasmon is given for light polarised across c, where the crystal conducts best. That polarisation's ε₁ first rises through zero at 0.71 eV, but with an ε₂ of 62 that is too damped to count as a plasmon. The lowest zero that is sharp, or has little loss, is the plasmon at 16.73 eV.", "Up to 8 eV, the mean ε₂ of the transitions between bands has a local peak of 65 at 0.6 eV. For light polarised across c, the ε₂ of the transitions between bands is already over 1 at 0.3 eV, the lowest energy that is looked at, so no onset is given. A clear window, in which it stays under 1 just above the plasmon, is looked for only where the plasmon lies under 5 eV.", "At 633 nm, by axis, ε is −5.5 + 36i across c and 2.7 + 37i along c. Depending on the polarisation, it reflects 65% across c and 62% along c, a contrast of 3 points.", "The absorption of a small sphere of it in water has no strong, clear peak between 0.5 and 5 eV, but rises to 61 μm² per μm³ by 5 eV. The sphere's plasmon needs ε₁ near −3.5 and a small ε₂.", "From 0.3 eV, the lowest energy that is looked at, to 0.71 eV, ε₁ is negative for one polarisation and positive for another, and that is the widest of several such stretches. But to count as hyperbolic it has to be larger in size than ε₂ in both, and no such range is 0.05 eV wide. Within that stretch it comes nearest at 0.38 eV, where ε is −60 + 88i across c and 39 + 61i along c."]}, "run_times": {"this_property": ["r²SCAN single point with independent-particle optics (6 atoms, 9×9×9 k-mesh, 105 bands, k·p interpolation between the k-points): 95 s on 4 vCPUs (Intel Xeon)."]}}